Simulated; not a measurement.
{"step": "AlH3Cl* → AlH3* + Cl*", "face": "CoAl(110)", "about": "Part of a network of reactions for the thermal atomic layer deposition of CoAl on itself. The slab was cut from the crystal at rev-vdW-DF2's lattice (a = 2.839 Å), and is 6.2 Å thick, with its lowest 50% of atoms held and Al and Co outermost. It's the face that NiAl and RhAl have lowest in rev-vdW-DF2, and its surface energy is 5% above that of CoAl's own lowest, (210), at the middle of the film's range of chemical potentials. In rev-vdW-DF2's tests of this slab with Cl, CO and an adatom, a finer k-mesh than the energies' moved an energy of adsorption by up to 0.02 eV (0.8%), a wider cell (where the site was the same) by 0.006 eV (0.3%), and more held layers by 0.04 eV (1.9%), where the percentages are of those energies' mean size. The clean slab has no moment in rev-vdW-DF2, but r²SCAN+rVV10 has a magnetic state that is 41 meV an atom lower, which isn't used.", "method": "Plane-wave PAW DFT in our DFT code. rev-vdW-DF2 made the structures and vibrations, from starts that learned potentials proposed, and r²SCAN+rVV10, optB88-vdW and RPBE are single points on those structures. optB88-vdW is close kin to rev-vdW-DF2, so their agreement shows little, and RPBE has no dispersion, so it binds large fragments too weakly. A star marks what is adsorbed. Each fragment is alone in its cell on a clean face, where a film that grows is crowded and rough. Energies are electronic, with no zero-point energy unless they say so. The slab is Al32Co32, with its lowest 32 atoms held, in a cell of 0.91 nm² by 22.5 Å, with a dipole correction. Its k-mesh is 2×2 shifted for structures and 3×3 shifted for energies, which are extrapolated from a Gaussian smearing of 0.2 eV. Each energy had a search for lower electronic states. rev-vdW-DF2's also tested for a magnet, and the other methods have spin only where it found one. Wavenumbers are with the slab held still, so by the reduced mass the stretch of a bond to one of its atoms is too low, by up to about half where that atom is much the lighter. Reactants and products are each at their lowest found, and apart, from runs that aren't among those timed here. Atoms count as bonded within 1.22 times the sum of their covalent radii plus 0.1 Å, and hollows of different stacking aren't told apart.", "search": "The learned potential PET-MAD began 18 scans and 40 guesses with the bonds half made, and refined the lowest, which it also tried at 24 other places. Another learned potential climbed from 32 copies of the lowest tops. DFT tried 1 of the lowest paths, and a lower one may exist. Moves between sites and conformers are taken to be faster than the step. One calculator jumped between all these structures, which is the likely cause of any warning on its trajectory's energy.", "known_errors": ["Against 15 barriers of small molecules on Ru, Rh, Ir and NiAl, derived from measurements (three are those of functionals that match molecular beams, one of them RPBE), the mean absolute error was 0.41 eV (46% of the mean size) in rev-vdW-DF2, 0.50 (55%) in r²SCAN+rVV10, 0.35 (39%) in optB88-vdW and 0.16 (18%) in RPBE. On average rev-vdW-DF2 put the 7 from the gas 0.56 eV (77%) too low, the 5 splittings on the surface 0.29 eV (31%) too low and the 3 recombinations 0.28 eV (22%) too high. In rev-vdW-DF2, 29 differences between them of over 0.2 eV (0.87 on average) were 58% off, and 86% had the right sign. So rev-vdW-DF2 missed our pass mark (0.2 eV and 25%, with differences under 50% off and 85% right in sign). RPBE met it. Trends between faces are barely tested. No measured case had a halogen, a precursor or a large ligand, or was on Mo or a silicide.", "In all 26 whole reactions that were checked against tabulated enthalpies (of metal halides, carbonyls and RuO₄), all four methods put the way from the gaseous precursor to the film too far uphill, by a mean 1.6 to 1.9 eV a molecule (47% to 57% of the mean size). Their spread doesn't show this error, and how it's shared among the steps is unknown.", "A random 162 steps were searched again on PET-MAD alone, about three times as hard and from another seed. In rev-vdW-DF2 its top was over 0.1 eV lower (about 14% of a typical barrier) in 24, and that much higher in 11. Only 10 of the lower ones were converged saddles that lead to the products, and those were at most 0.5 eV lower.", "As a test of the program alone, VASP made r²SCAN+rVV10 single points on the same structures for 1099 steps of smaller fragments without spin. Its barriers differed from our DFT code's by a mean 0.004 eV (0.6% of their mean size), and by at most 0.03."], "outcome": "The top is a saddle that was converged on DFT's forces, with a negative curvature along its mode. DFT relaxations from its two sides gave the structures before and after it. Those could stop at 0.05 eV/Å, so either may be a shelf and no true minimum.", "top_above_the_reactants_eV": {"rev-vdW-DF2": 0.11, "r²SCAN+rVV10": 0.04, "optB88-vdW": 0.14, "RPBE": 0.2, "range": "0.16 eV, 131% of their mean size (0.10 eV without RPBE)"}, "reaction_energy_eV": {"rev-vdW-DF2": -0.18, "r²SCAN+rVV10": -0.32, "optB88-vdW": -0.09, "RPBE": -0.02, "range": "0.30 eV, 197% of their mean size (0.23 eV without RPBE)", "signs": "too near zero to tell"}, "rates": {"about": "By transition-state theory, at kT/h over the highest in free energy of the top and the two sides, with no tunnelling, diffusion or count of equivalent paths. Where two fragments meet, a constant is per site, and is to be multiplied by both coverages. The adsorbate's atoms vibrate harmonically on a rigid slab, with imaginary modes and those under 50 cm⁻¹ raised to that, which understates the entropy of what is loosely bound.", "°C": [200, 300, 400], "forward": {"rev-vdW-DF2_zero_point_change_to_the_top_eV": -0.02, "rev-vdW-DF2_prefactor_over_the_top_at_300_°C_per_s": "4.2e+12", "log10_rate_constant_per_s": {"rev-vdW-DF2": [11.6, 11.8, 12.0], "r²SCAN+rVV10": [12.4, 12.4, 12.5], "optB88-vdW": [11.3, 11.5, 11.7], "RPBE": [10.6, 11.0, 11.3], "range": [1.8, 1.4, 1.2], "range_without_RPBE": [1.1, 0.9, 0.8]}}, "backward": {"rev-vdW-DF2_zero_point_change_to_the_top_eV": 0.01, "rev-vdW-DF2_prefactor_over_the_top_at_300_°C_per_s": "4.2e+12", "log10_rate_constant_per_s": {"rev-vdW-DF2": [9.4, 10.0, 10.4], "r²SCAN+rVV10": [8.7, 9.4, 9.9], "optB88-vdW": [10.1, 10.5, 10.8], "RPBE": [10.1, 10.6, 10.9], "range": [1.4, 1.2, 1.0], "range_without_RPBE": [1.4, 1.1, 0.9]}}}, "in_rev-vdW-DF2": {"apart": {"AlH3Cl*": "Al to 2 Al and 2 Co; Cl to 1 Al; H to 1 Co (×2)", "AlH3*": "Al to 2 Al and 2 Co; H to 1 Co (×2)", "Cl*": "Cl to 1 Al and 2 Co"}, "along_the_path": {"before": {"eV_against_the_top_on_the_structures_mesh": -0.12, "parting_Al1–Cl2_Å": 2.27, "bonded": "Al to 2 Al and 2 Co; Cl to 1 Al; H to 1 Co (×2)"}, "top": {"eV_against_the_top_on_the_structures_mesh": 0.0, "parting_Al1–Cl2_Å": 2.61, "bonded": "Al to 2 Al and 2 Co; Cl to 1 Al; H to 1 Co (×2)"}, "after": {"eV_against_the_top_on_the_structures_mesh": -0.27, "parting_Al1–Cl2_Å": 3.5, "bonded": "Al to 2 Al and 2 Co; Cl to 1 Al and 2 Co; H to 1 Co (×2)"}}, "at_the_top": {"bonds_to_the_slab_Å": {"Al1–Co(s)": [2.4, 2.4], "Al1–Al(s)": [2.72, 2.94], "Cl2–Al(s)": [2.38], "H4–Co(s)": [1.54], "H5–Co(s)": [1.53]}, "own_bonds_Å": {"Al1–Cl2": 2.61, "Al1–H3": 1.58, "Al1–H4": 1.96, "Al1–H5": 1.96}, "bader_charge_e": -0.25, "bader_charges_e": {"Al1": 2.0, "Cl2": -0.77, "H3": -0.68, "H4": -0.4, "H5": -0.4}, "work_function_eV": {"clean": 5.0, "with_it": 5.07}, "d_band_centre_of_the_bonded_atoms_when_clean_eV": -0.72, "largest_move_of_a_slab_atom_Å": 0.18, "wavenumbers_cm-1": "85i 52 150 178 224 295 298 308 493 504 670 684 1749 1755 1912", "structure_Å": "Al1 0.00 0.00 1.84; Cl2 2.12 -1.49 2.07; H3 -0.32 0.22 3.37; H4 -1.04 -1.59 1.36; H5 1.15 1.51 1.36; Al(s) -1.84 1.30 -0.05; Al(s) 1.49 -1.06 -0.18; Co(s) 0.66 1.28 -0.08; Co(s) -0.99 -1.05 -0.08"}}, "run_times": ["a search for a fragment's poses with the learned potential PET-MAD (69 atoms): 280 s on 16 vCPUs (AMD EPYC).", "a search for a step's saddles with the learned potential PET-MAD (69 atoms): 623 s on 16 vCPUs (AMD EPYC).", "rev-vdW-DF2 search for a saddle and its ends in our DFT code, with the learned potential PET-MAD choosing the steps (69 atoms): 245 s on 16 vCPUs (AMD EPYC).", "rev-vdW-DF2 relaxation of a slab in our DFT code (64 atoms): 17 s on 16 vCPUs (AMD EPYC).", "rev-vdW-DF2 single point on a slab in our DFT code, with a search for lower electronic states, 3 runs (64 to 69 atoms): 11 to 231 s each on 16 vCPUs (AMD EPYC).", "r²SCAN+rVV10 single point on a slab in our DFT code, with a search for lower electronic states, 2 runs (64 to 69 atoms): 62 to 135 s each on 16 vCPUs (AMD EPYC).", "optB88-vdW single point on a slab in our DFT code, with a search for lower electronic states, 2 runs (64 to 69 atoms): 23 to 43 s each on 16 vCPUs (AMD EPYC).", "RPBE single point on a slab in our DFT code, with a search for lower electronic states, 2 runs (64 to 69 atoms): 15 to 32 s each on 16 vCPUs (AMD EPYC).", "searches for saddles and their ends with a learned potential, and not DFT (69 atoms): 19 s on one shared H100.", "rev-vdW-DF2 force constants of an adsorbate by finite differences in our DFT code (69 atoms): 325 s on 16 vCPUs (AMD EPYC)."]}